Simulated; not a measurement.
{"formula": "TiFeGe", "space_group": "I4/mmm", "property": "optical response and colour of a metal", "method": {"name": "r²SCAN", "program": "dft", "known_error": "In our tests on 21 metals, its reflectance near 633 nm missed the measured one by 4 percentage points in the median, but by 19 to 28 in copper, TiN and AuAl₂, and in an earlier test by 38 in VN."}, "notes": ["The spectrum is that of independent particles, without local fields or spin–orbit coupling. The free electrons' damping isn't calculated, but taken as 0.1 eV. The transitions between bands are smeared by 0.1 eV, and their lifetimes, which would smooth peaks and dips, are left out.", "A reflectance is a flat surface's at normal incidence, and the colour is that of its mirror reflection in daylight. They and ε are means over polarisations. The film is free-standing and has that mean ε, and the sunlight is AM1.5G. The sphere is far smaller than the wavelength, and a value for a range is a mean over photon energy.", "These are the figures of the magnetic order that is given, and can change much with that order. The plasma energy and colour can be far off if the moments are false.", "The lowest plasmon is taken as the first energy at which ε₁ rises through zero with an ε₂ under 2, or under 5 if that zero is sharp. The strongest peak of energy loss can lie far higher. Over 8 eV ε₁ often grazes zero, so the plasmon can be many eV wide, and another zero could have counted. Its energy hasn't been tested against measurement.", "The remaining notes are on the crystal's structure and ground state.", "r²SCAN puts the magnetic metals Cr, Fe and Co too low in energy beside many of their compounds, so one that has been made can seem unstable, most of all where that element is among its competing phases.", "r²SCAN can give a metal moments that are too large, or that the real one lacks, and can choose the wrong order."], "caution": "The crystal's structure or ground state is in some doubt; see the notes after the results.", "structure": {"cell": {"a": 3.605, "c": 13.404}, "sites": [["Ti", "4e", 0, 0, 0.1712], ["Fe", "4c", 0, 0.5, 0], ["Ge", "4e", 0, 0, 0.3664]], "relaxed_in": "r²SCAN", "starting_structure": "a calculated one from the Alexandria database"}, "values": {"unscreened_plasma_energy_of_free_electrons_eV": 3.56, "least_unscreened_plasma_energy_over_polarisations_eV": 3.38, "polarisation_of_plasmon_and_onset": "none, as they are those of the mean ε", "lowest_plasmon_eV": 18.44, "interband_onset_eV": null, "reflectance_percent": {"450 nm": 48, "550 nm": 52, "633 nm": 52, "650 nm": 52}, "permittivity_at_633_nm": {"ε1": 2.2, "ε2": 20}, "interband_ε2": {"0.5 eV": 43, "0.75 eV": 39, "1 eV": 33, "1.25 eV": 29, "1.5 eV": 23, "2 eV": 20, "3 eV": 14, "5 eV": 9.7}, "colour_CIELAB": {"L*": 77, "a*": -1, "b*": 4, "C*": 4}, "sunlight_absorbed_by_an_opaque_piece_percent": 45, "daylight_through_a_10_nm_film_percent": 24, "width_of_hyperbolic_range_eV": 0.0, "absorption_of_a_small_sphere_in_water_um2_per_um3": {"400 to 700 nm": 15, "700 to 1350 nm": 5.4}, "mean_interband_ε2_from_800_to_2500_nm": 33}, "ground_state": {"method": "r²SCAN", "program": "dft", "energy_above_hull_meV_per_atom": 11, "magnetic_order": "ferromagnetic"}, "notes_on_the_results": {"notes": ["The free electrons' plasma energy is 3.56 eV (3.6 across c and 3.4 along c). The mean ε₁ first rises through zero at 0.77 eV, but with an ε₂ of 42 that is too damped to count as a plasmon. The lowest zero that is sharp, or has little loss, is the plasmon at 18.44 eV.", "Up to 8 eV, the mean ε₂ of the transitions between bands has a local peak of 9.8 at 4.8 eV. It is already over 1 at 0.3 eV, the lowest energy that is looked at, so no onset is given. A clear window, in which it stays under 1 just above the plasmon, is looked for only where the plasmon lies under 5 eV.", "Between 0.5 and 5 eV, a small sphere of it in water absorbs with its most prominent peak at 4.32 eV, where its cross-section for each volume is 47 μm² per μm³ and ε is 0.58 + 7.8i for the polarisation that absorbs most. The sphere's plasmon needs ε₁ near −3.5 and a small ε₂.", "From 4.94 eV to 5.74 eV, ε₁ is negative for one polarisation and positive for another, and that is the widest of several such stretches. But to count as hyperbolic it has to be larger in size than ε₂ in both, and no such range is 0.05 eV wide. Within that stretch it comes nearest at 5.20 eV, where ε is −1.1 + 9.1i across c and 2.2 + 8.2i along c.", "The remaining notes are on the crystal's structure and ground state.", "The crystal lies 11 meV per atom above another structure of this formula, one from our own calculations in space group Pnma."]}, "run_times": {"this_property": ["r²SCAN single point with independent-particle optics (6 atoms, 1,024 k-points, 512-point k-mesh for the optics, 94 bands, k·p interpolation between the k-points, spin-polarised): 2.5 min on 4 vCPUs (Intel Xeon)."]}}